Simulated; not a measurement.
{"defect": "a vacancy of O", "passivant": "S", "place": "0.1 Å into the amorphous SiO₂ from interface 1, the upper (001) face of Si₀.₇₅Ge₀.₂₅ under SiO₂", "stack": "HfO₂/SiO₂ on Si₀.₇₅Ge₀.₂₅(001)", "series": ["the passivants of one O vacancy (at O99, a vacancy of O) in a stack of HfO₂/SiO₂ on Si₀.₇₅Ge₀.₂₅(001), by the passivant", "S, at the vacancy that O99 leaves in a stack of HfO₂/SiO₂ on Si(001), and in stacks of the same bonding, by the channel's share of Ge"], "model": "The clean cell has 289 atoms and is 10.9 × 10.9 Å in the plane. It repeats 16 Å of Si₀.₇₅Ge₀.₂₅, 6 Å of amorphous SiO₂, 10 Å of amorphous HfO₂ and 6 Å of amorphous SiO₂, with no vacuum. The cell is a periodic stack of 16 Å of Si₀.₇₅Ge₀.₂₅(001), at Si's r²SCAN lattice in the plane, and 10 Å of amorphous HfO₂, of about 9.5 g/cm³, with 6 Å of amorphous SiO₂ between them on each side. The alloy is ordered, and its outermost plane on each face is all Si. The channel's two faces have 24 Si–O and 4 Si–H bonds, and 2 Si–Si between their own atoms. The film has just enough oxygen to close every shell. The learned potentials NEP89 and PET-MAD melted the film and cooled it over about 160 ps, with restraints that kept the faces' chosen bonds, the layers and a small dipole, and kept it from crystallising. It was chosen from several such quenches for a clean gap and a weak field in the channel, in r²SCAN, as HfO₂/SiO₂ on Si(001), whose elements were then changed. r²SCAN made and undid 12 defects in it, to let it settle, and relaxed its atoms and its period. A real interface has many local structures, and this is only one model.", "method": "Plane-wave PAW DFT in our DFT code, with waves that fade out about a cutoff of 510 eV and end at 561, the one k-point (¼, ¼, ¼) and 0.01 eV of Gaussian smearing. The meta-GGA r²SCAN and the screened hybrid HSE06 each relaxed all the atoms, at a fixed lattice. The learned potential PET-MAD, which knows no charge, relaxed 48 starts of the bare defect and 48 with the passivant, and proposed their forms. Rough neutral single points, and then the relaxed states' orbitals, suggested which charges could be stable with the Fermi level between about -1.6 and 2.5 eV on HSE06's scale below. No charge past ±4 was tried, nor past ±2 in a cell that differs from the clean one only by an O atom or an added H. r²SCAN relaxed the likeliest forms, and any that were built by rule, with the charge +2, 0, −1 or −2 when bare and +2, +1, 0, −1 or −2 with the passivant. In each charge that the bare defect or the passivated one held, it also relaxed any new form among the lowest two that another learned potential found from those forms and 32 or more distortions. For the bare and the passivated defect that search had two rounds, whose starts and forms are counted together, repeats included. The second had more and other distortions, and handed up to twice as many forms to r²SCAN. HSE06 relaxed the lowest of them, and further starts. Each charge's lowest state was then solved again with a free spin and a search for lower electronic states. A charge counts only if it stays at the defect, and its periodic images are removed by this study's own solution of Komsa and Pasquarello's model for layered dielectrics. The single points are only of the charges that HSE06 holds. So small a cell can't show a shallow level. A layer's band edges are calculated apart, in the same functional on a k-mesh, and lined up by the potential at its inner atoms. They are the bulk material's, and lack a thin layer's confinement, though a monolayer's are those of the lone sheet. A crystal's have r²SCAN's shift from spin–orbit coupling, which nothing else has, and a glass's lie in the tails of its bands. No energy has vibrations or temperature.", "known_errors": "Against 10 measured activation energies of H₂'s reaction with dangling bonds and of the H's loss, with zero-point terms, HSE06 was 0.35 eV off on average (16% of their size). That missed our marks, but beat predicting no change between like cases. The others' mean misses were: HISS 0.36 eV (17%), r²SCAN 0.39 eV (18%). At the Si and Ge of a channel, its barriers counted from H₂ in the gas were on average 0.33 eV too low (21%), and its energies to free an H atom 0.48 eV too high (18%). Some of the measured barriers count from H₂ dissolved in the oxide, which could move that first error by 0.1 eV (6%) either way. Those are all in Si, SiGe, SiC or SiO₂, and no other material's, passivant's or step's energy was checked. r²SCAN's anharmonic X–H stretches were on average 2.6% from 12 measured ones, some of them on free surfaces. That failed our check, as it did no better between like cases than predicting no change. Against 10 measured levels of dangling bonds at Si and SiC under SiO₂, HSE06 was 0.58 eV off on average (28% of the gap). That failed our check, as it did no better between like cases than predicting no change. On Si its +1/0 levels were on average 0.31 eV too low (28%), and its 0/−1 levels 0.13 eV too high (12%). On SiC those of a C adatom over a second-layer C, which may not be the measured centre, were 2.01 eV too high (62%). Against 46 measured levels of main-group defects in bulk crystals, placed in the middle of such stacks' channels, HSE06 gave a value for 43, and was 0.13 eV off on average (7% of the gap). That missed our marks, but beat predicting no change between like cases. Against 24 measured levels of transition metals placed likewise, HSE06 was 0.18 eV off on average (13% of the gap). That passed our check. Against 9 measured levels in insulators, which are less surely assigned, HSE06 gave a value for 7, and was 0.54 eV off on average (8% of the insulator's calculated gap), mostly too low. That missed our marks, but beat predicting no change between like cases. Against 36 measured valence offsets at insulators, HSE06 was 0.73 eV off on average (36% of their size), mostly too low. That missed our marks, but beat predicting no change between like cases. HSE06's isotropic hyperfine couplings were a median of 22% from 9 measured ones. That missed our marks, but beat predicting no change between like cases. This stack's HSE06 barrier for holes from amorphous HfO₂ into amorphous SiO₂, as a mean over its interfaces, is 0.54 eV (53%) under the median of 2 laboratories' measurements. A 4×4 k-mesh moved r²SCAN's formation energies of seven defects by up to 0.03 eV (about 1%) in a stack on Si that is 12 Å wide, and a Si vacancy's by 0.18 eV (about 5%) in one of 11 Å. The search for forms had one round unless the method says two, and it can miss a lower one, above all in a glass. After one round, a harder search put some charge over 0.1 eV lower in r²SCAN in 18 of 70 random defects, by 0.55 eV on average (19% of those formation energies) and up to 1.3. After two, a third round did so in 8 of 50 others, by 0.47 eV on average (23% of those formation energies) and up to 1.0. A state with fewer than two unpaired electrons had our DFT code's light search for lower electronic states, and its standard one lowered none of 180 such states. In 139 defects, VASP's r²SCAN levels on the same structures differed by 0.02 eV on average (0.8% of the first layer's HSE06 gap). In 73 cases drawn at random, a wider search from another seed found a passivated form over 0.1 eV lower in r²SCAN for 21, by up to 3.44 eV (74% of its binding energy). In 69 cases, VASP's r²SCAN binding energy on the same structures differed by 0.03 eV on average (0.5%).", "notes": ["In HSE06's charge +2 and +1 the passivated vacancy has moved or spread, by the test that the bare one has. Such a charge's energies and levels include that rearrangement.", "At a level outside the gap of Si₀.₇₅Ge₀.₂₅, one of the two charges would in time give its carrier to those bands. It stays at the defect here, since this thin cell's gap is wider or its own atoms hold it.", "Bare: The defect may have further levels in its own layer's wider gap, since a charge whose orbital lies in the bands of Si₀.₇₅Ge₀.₂₅ can't be kept on it here.", "With the passivant: In HSE06 these atoms have left their sites in the clean stack, by up to 2.1 Å: in charge +2 and +1, O107. The energies and levels of such a charge include that rearrangement.", "With the passivant: The defect may have further levels in its own layer's wider gap, since a charge whose orbital lies in the bands of Si₀.₇₅Ge₀.₂₅ can't be kept on it here."], "conventions": "Edges, levels and orbitals count from each functional's own valence edge of Si₀.₇₅Ge₀.₂₅, where that layer comes nearest to the bare defect. A built-in field makes that edge vary with depth, which moves any energy that changes the charge. A binding energy is what it takes to remove the passivant, and a reaction energy is negative where passivation gives energy off. A solid element has its r²SCAN structure, a dense k-mesh, and no spin unless it's Cr, Mn, Fe, Co or Ni. An energy at an edge or at mid-gap has the Fermi level there in Si₀.₇₅Ge₀.₂₅, and each defect in its lowest held charge. Atoms keep their numbers in the clean stack, added ones follow those, and z runs across the layers. Each near atom is at its periodic image nearest the defect, so a bond may cross the cell's edge. An IAO charge is an atom's charge in our DFT code's intrinsic atomic orbitals.", "band_edges_eV": {"HSE06": {"Si₀.₇₅Ge₀.₂₅": {"valence": 0.0, "conduction": 0.91}, "amorphous SiO₂": {"valence": -4.21, "conduction": 3.26}, "amorphous HfO₂": {"valence": -3.45, "conduction": 2.1}}, "HISS": {"Si₀.₇₅Ge₀.₂₅": {"valence": 0.0, "conduction": 1.17}, "amorphous SiO₂": {"valence": -4.72, "conduction": 3.82}, "amorphous HfO₂": {"valence": -3.9, "conduction": 2.45}}, "TASK": {"Si₀.₇₅Ge₀.₂₅": {"valence": 0.0, "conduction": 0.84}, "amorphous SiO₂": {"valence": -3.98, "conduction": 4.51}, "amorphous HfO₂": {"valence": -3.18, "conduction": 2.13}}, "r²SCAN": {"Si₀.₇₅Ge₀.₂₅": {"valence": 0.0, "conduction": 0.57}, "amorphous SiO₂": {"valence": -3.6, "conduction": 2.76}, "amorphous HfO₂": {"valence": -2.92, "conduction": 1.53}}, "G₀W₀ from HSE06, in the bulk crystal, on HSE06's scale, with no like correction to the defect's levels": {"known_error": "G₀W₀'s edges aren't shown to be better than the hybrids'. It has no vertex terms or vibrations, its gap of Si is 1.41 eV, or 26% over the 1.12 measured at room temperature, and a start from r²SCAN made seven crystals' gaps 6 to 15% narrower.", "Si₀.₇₅Ge₀.₂₅": {"valence": -0.55, "conduction": 0.63}}}, "binding_energy_eV": {"against a free S atom": {"with both in charge 0": {"HSE06": 3.65, "HISS": 3.69, "r²SCAN": 3.86}, "at the valence edge": {"HSE06": 3.65, "HISS": 3.69, "r²SCAN": 3.86}, "at mid-gap": {"HSE06": 3.65, "HISS": 3.69, "r²SCAN": 3.86}, "at the conduction edge": {"HSE06": 3.65, "HISS": 3.69, "r²SCAN": 3.86}}}, "reaction_energy_at_mid-gap_eV": {"exchanging atoms with orthorhombic S₈": {"HSE06": -0.8, "HISS": -1.0, "r²SCAN": -0.91}, "from H₂S, giving off H₂": {"HSE06": -0.38, "HISS": -0.5, "r²SCAN": -0.63}}, "effect on the gap of Si₀.₇₅Ge₀.₂₅": {"bare, it is neutral across the gap; with the passivant, it is neutral across the gap": ["HSE06", "HISS", "TASK", "r²SCAN"]}, "lowest_held_charges_as_the_Fermi_level_rises_through_that_gap": {"bare": {"HSE06": ["0"], "HISS": ["0"], "TASK": ["0"], "r²SCAN": ["0"]}, "passivated": {"HSE06": ["0"], "HISS": ["0"], "TASK": ["0"], "r²SCAN": ["0"]}}, "charge_transition_levels_eV": {"bare": {"0/−1, which are never the lowest together in HSE06": {"HSE06": 2.83, "HISS": 3.16, "TASK": 3.09, "r²SCAN": 2.49}, "0/−2": {"HSE06": 2.02, "HISS": 2.37, "TASK": 2.11, "r²SCAN": 1.74}, "−1/−2, which are never the lowest together in HSE06": {"HSE06": 1.21, "HISS": 1.58, "TASK": 1.12, "r²SCAN": 1.0}}, "passivated": {"+2/+1, which are never the lowest together in HSE06": {"HSE06": -0.08, "HISS": -0.03, "TASK": -0.42}, "+2/0": {"HSE06": -1.65, "HISS": -1.57, "TASK": -2.03, "r²SCAN": -1.86}, "+1/0, which are never the lowest together in HSE06": {"HSE06": -3.22, "HISS": -3.11, "TASK": -3.63}}}, "agreement_of_the_functionals": {"spread_of_the_binding_energy_at_mid-gap": "0.21 eV, or 6% of HSE06's binding energy", "all_give_the_reaction_with_the_elements_one_sign": true}, "bare_at_mid-gap_in_HSE06": [{"charge": "0", "net_spin_moment_mu_B": 0, "atoms": [{"atom": "Si96", "bonds_angstrom": {"O107": 1.674, "Si88": 2.378, "Ge87": 2.461, "Si95": 2.496}, "bond_angles_degrees": [98.4, 101.8, 106.6, 111.4, 114.9, 121.8], "iao_charge": 0.57, "iao_charge_in_the_clean_stack": 1.1}, {"atom": "Si95", "bonds_angstrom": {"O106": 1.65, "Si84": 2.376, "Si85": 2.404, "Si96": 2.496}, "bond_angles_degrees": [103.3, 104.0, 108.4, 110.6, 112.2, 118.3], "iao_charge": 0.56, "iao_charge_in_the_clean_stack": 1.07}], "distances_across_the_defect_angstrom": {"Si96–Si95": 2.5}, "new_bonds_angstrom": {"Si95–Si96": 2.5}, "largest_move_of_a_host_atom_angstrom": {"within 5 Å": 0.4, "beyond": 0.12}, "included_correction_for_periodic_images_eV": 0.0}], "passivated_in_HSE06": [{"charge": "+2", "net_spin_moment_mu_B": 0, "atoms": [{"atom": "S290", "bonds_angstrom": {"Si96": 2.051, "Si95": 2.245}, "bond_angles_degrees": [102.1], "iao_charge": -0.37}, {"atom": "Si88", "bonds_angstrom": {"O107": 1.701, "Si91": 2.316, "Si75": 2.32, "Ge80": 2.41}, "bond_angles_degrees": [101.2, 102.0, 105.2, 110.0, 116.0, 123.1], "iao_charge": 0.47, "iao_charge_in_the_clean_stack": -0.14}, {"atom": "Si96", "bonds_angstrom": {"O107": 1.591, "S290": 2.051, "Ge87": 2.276}, "bond_angles_degrees": [113.0, 121.4, 125.4], "iao_charge": 0.98, "iao_charge_in_the_clean_stack": 1.1}, {"atom": "O107", "bonds_angstrom": {"Si96": 1.591, "Si88": 1.701}, "bond_angles_degrees": [125.9], "iao_charge": -0.87, "iao_charge_in_the_clean_stack": -0.9}, {"atom": "Si175", "bonds_angstrom": {"O205": 1.549, "O129": 1.561, "O242": 1.567}, "bond_angles_degrees": [117.0, 120.8, 122.0], "iao_charge": 1.92, "iao_charge_in_the_clean_stack": 1.84}], "new_bonds_angstrom": {"Si88–O107": 1.7, "Si95–S290": 2.24, "Si96–S290": 2.05}, "broken_bonds_angstrom": {"Si88–Si96": 2.93, "O107–Si175": 3.96}, "largest_move_of_a_host_atom_angstrom": {"within 5 Å": 2.11, "beyond": 0.25}, "localised_orbitals": [{"eV": 0.55, "spin": "both", "filling": 0.0, "share_on_the_near_atoms": 0.68, "largest_shares": {"Si96": 0.39, "S290": 0.07, "Ge79": 0.06}}], "included_correction_for_periodic_images_eV": -0.02}, {"charge": "+1", "net_spin_moment_mu_B": 1, "atoms": [{"atom": "S290", "bonds_angstrom": {"Si96": 2.119, "Si95": 2.201}, "bond_angles_degrees": [116.1], "iao_charge": -0.42}, {"atom": "Si96", "bonds_angstrom": {"O107": 1.623, "S290": 2.119, "Ge87": 2.349}, "bond_angles_degrees": [109.4, 110.2, 113.6], "iao_charge": 0.66, "iao_charge_in_the_clean_stack": 1.1}, {"atom": "Si88", "bonds_angstrom": {"O107": 1.659, "Si91": 2.316, "Si75": 2.325, "Ge80": 2.408}, "bond_angles_degrees": [100.5, 101.7, 104.7, 109.1, 120.7, 121.5], "iao_charge": 0.51, "iao_charge_in_the_clean_stack": -0.14}, {"atom": "O107", "bonds_angstrom": {"Si96": 1.623, "Si88": 1.659}, "bond_angles_degrees": [142.4], "iao_charge": -0.89, "iao_charge_in_the_clean_stack": -0.9}, {"atom": "Si175", "bonds_angstrom": {"O205": 1.55, "O129": 1.559, "O242": 1.574}, "bond_angles_degrees": [117.5, 120.0, 121.8], "iao_charge": 1.89, "iao_charge_in_the_clean_stack": 1.84}], "new_bonds_angstrom": {"Si88–O107": 1.66, "Si95–S290": 2.2, "Si96–S290": 2.12}, "broken_bonds_angstrom": {"Si88–Si96": 3.11, "O107–Si175": 3.76}, "largest_move_of_a_host_atom_angstrom": {"within 5 Å": 2.1, "beyond": 0.2}, "hirshfeld_spins": {"Si96": 0.55}, "hyperfine_couplings_MHz": [{"atom": "Si96", "isotope": "Si-29", "isotropic": -497.0, "principal_values": [-620.7, -436.8, -433.6]}, {"atom": "Si95", "isotope": "Si-29", "isotropic": -51.7, "principal_values": [-64.7, -45.5, -44.9]}, {"atom": "S290", "isotope": "S-33", "isotropic": 53.7, "principal_values": [50.4, 51.3, 59.5]}, {"atom": "O107", "isotope": "O-17", "isotropic": -38.7, "principal_values": [-52.7, -32.3, -31.0]}], "included_correction_for_periodic_images_eV": -0.01}, {"charge": "0", "net_spin_moment_mu_B": 0, "atoms": [{"atom": "S290", "bonds_angstrom": {"Si96": 2.106, "Si95": 2.117}, "bond_angles_degrees": [117.9], "iao_charge": -0.4}], "new_bonds_angstrom": {"Si95–S290": 2.12, "Si96–S290": 2.11}, "largest_move_of_a_host_atom_angstrom": {"within 5 Å": 0.41, "beyond": 0.21}, "included_correction_for_periodic_images_eV": 0.0, "near_atoms_angstrom": {"S290": [0.0, 0.0, 0.0], "Si96": [1.56, 1.04, -0.97], "Si95": [-1.18, -1.32, -1.16], "O106": [-1.96, -1.85, 0.18], "O107": [2.36, 1.33, 0.45], "O169": [-1.01, -1.45, 2.79], "Si160": [-1.67, -2.42, 1.66], "Ge87": [0.23, 2.59, -2.31], "Si175": [3.05, 0.61, 1.74], "Si84": [-2.64, -0.08, -2.47], "O129": [3.18, -0.99, 1.51], "Si85": [0.12, -2.84, -2.47], "Si88": [2.88, -0.12, -2.55], "O220": [-0.5, -3.52, 1.49], "O242": [2.22, 0.85, 3.13], "Si93": [-1.77, 3.44, -1.25], "H104": [-1.54, 3.85, 0.17]}}], "higher_forms_with_the_passivant": {"charge 0": {"HSE06": [{"eV_higher": 0.15, "net_spin_moment_mu_B": 0, "new_bonds_angstrom": {"Si88–O107": 1.65, "Si95–Si96": 2.45, "Si96–S290": 2.14, "Si175–S290": 2.15}, "broken_bonds_angstrom": {"Si88–Si96": 3.05, "O107–Si175": 3.46}}], "r²SCAN": [{"eV_higher": 0.19, "net_spin_moment_mu_B": 0, "new_bonds_angstrom": {"Si88–O107": 1.65, "Si95–Si96": 2.45, "Si96–S290": 2.14, "Si175–S290": 2.15}, "broken_bonds_angstrom": {"Si88–Si96": 3.06, "O107–Si175": 3.43}}, {"eV_higher": 0.77, "net_spin_moment_mu_B": 0, "new_bonds_angstrom": {"Si85–O106": 1.64, "Si95–Si160": 2.39, "Si95–S290": 2.13, "Si96–S290": 2.14}, "broken_bonds_angstrom": {"Si85–Si95": 3.2, "O106–Si160": 3.15}}]}}, "charges_tried_and_not_held_with_the_passivant": {"r²SCAN": {"+1": "a hole lay in the stack's own filled states, wholly or in part", "−1": "an electron lay in the stack's own empty states, wholly or in part", "−2": "an electron lay in the stack's own empty states, wholly or in part"}}, "run_times": ["r²SCAN relaxation in our DFT code, 20 runs (288 to 289 atoms): 195 to 1,038 s each on 16 vCPUs (AMD EPYC, Intel Xeon).", "search of the defect's forms with the learned potential PET-MAD, 4 runs (288 to 289 atoms): 302 to 677 s each on 16 vCPUs (AMD EPYC, Intel Xeon).", "r²SCAN single point with a search for lower states in our DFT code, 5 runs (288 to 289 atoms): 234 to 1,680 s each on 32 vCPUs (AMD EPYC, Intel Xeon).", "r²SCAN rough single points on the proposed forms in our DFT code, 7 runs (288 to 289 atoms): 86 to 317 s each on 16 vCPUs (AMD EPYC, Intel Xeon).", "r²SCAN relaxation in our DFT code, 4 runs (288 to 289 atoms): 354 to 1,386 s each on 32 vCPUs (AMD EPYC, Intel Xeon).", "relaxations with a learned potential, and not DFT, 7 runs (288 to 289 atoms): 5 to 13 s each on one shared H100.", "HSE06 relaxation in our DFT code, 2 runs (289 atoms): 642 to 4,989 s each on 32 vCPUs (AMD EPYC, Intel Xeon).", "HSE06 single point with a search for lower states in our DFT code, 4 runs (288 to 289 atoms): 66 to 87 s each on one H200.", "HSE06 relaxation in our DFT code, 3 runs (288 atoms): 23 to 48 s each on one H200.", "HISS single point with a search for lower states in our DFT code, 3 runs (288 atoms): 81 to 100 s each on one H200.", "HISS single point with a search for lower states in our DFT code, 4 runs (289 atoms): 101 to 158 s each on one H100.", "TASK single point with a search for lower states in our DFT code, 4 runs (288 to 289 atoms): 222 to 678 s each on 32 vCPUs (AMD EPYC, Intel Xeon).", "r²SCAN relaxation in our DFT code, 3 runs (289 atoms): 20 to 32 s each on one H100.", "r²SCAN single point with a search for lower states in our DFT code (289 atoms): 39 s on one H100.", "HSE06 relaxation in our DFT code, 3 runs (289 atoms): 29 to 34 s each on one H100.", "HSE06 single point with a search for lower states in our DFT code, 3 runs (289 atoms): 75 to 87 s each on one H100.", "TASK single point with a search for lower states in our DFT code, 3 runs (289 atoms): 22 to 37 s each on one H100."]}